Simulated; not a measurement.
{"formula": "Ba5Sb3O", "space_group": "I4/mcm", "property": "Mössbauer parameters", "of": {"nucleus": "121Sb"}, "method": {"name": "r²SCAN+rVV10", "program": "dft", "known_error": "In our tests its isomer shifts missed 16 measured ones by 0.5 mm/s on average, and its quadrupole couplings missed 83 measured ones of various elements, three of them Sb's, by 10% in the median."}, "notes": ["The parameters are for atoms at rest. Velocities are for the γ ray of 37.13 keV. The coupling is eQVzz, for the ground level's tabulated quadrupole moment Q of −543 mb (Stone, IAEA, INDC(NDS)-0833, 2021). A site's number counts its element's sites in the structure's order.", "The hyperfine field rests on the calculated magnetic order, leaves out its orbital and dipolar parts, and isn't given as a value. At Sb in Pd₂MnSb it was 15% too large (Phys. Rev. C 13, OSTI 7362589).", "The isomer shift is against InSb, from the density at the nucleus by a straight line that is fitted to the measured shifts of 16 sites. In our tests that line put InSb itself at +0.47 mm/s, and not at zero. How well it ranks similar crystals hasn't been tested.", "Spin–orbit coupling is left out, which can move the gradients at and beside Sb. In our tests it moved some heavy elements' by next to nothing, and Bi's in Bi₂Se₃ by over half.", "The gradients are those of the magnetic state, whose order, uneven filling of the orbitals or slight distortion can give a site a gradient or an asymmetry that the structure's symmetry forbids.", "The remaining notes are on the crystal's structure and ground state.", "r²SCAN+rVV10 can choose the wrong magnetic order, or give one to a crystal that really has none."], "caution": "The crystal's structure or ground state is in some doubt; see the notes after the results.", "values": {"sites": {"Sb1": {"isomer_shift_mm_per_s": 1.19, "quadrupole_coupling_mm_per_s": -1.29, "Vzz_1e21_V_per_m2": 2.95, "asymmetry": 0.01, "Vzz_axis": "along c (towards a neighbouring Ba)", "contact_hyperfine_field_T": null}, "Sb2": {"isomer_shift_mm_per_s": 0.53, "quadrupole_coupling_mm_per_s": -12.26, "Vzz_1e21_V_per_m2": 28.0, "asymmetry": 0.05, "Vzz_axis": "at right angles to c (towards a neighbouring Sb)", "contact_hyperfine_field_T": null}}, "mean_isomer_shift_mm_per_s": 0.75}, "structure": {"cell": {"a": 9.148, "c": 15.835}, "sites": [["Ba", "4c", 0, 0, 0], ["Ba", "16l", 0.1528, 0.6528, 0.1529], ["Sb", "4a", 0, 0, 0.25], ["Sb", "8h", 0.3648, 0.8648, 0], ["O", "4b", 0, 0.5, 0.25]], "relaxed_in": "r²SCAN+rVV10", "starting_structure": "a calculated one from the Open Quantum Materials Database"}, "ground_state": {"method": "r²SCAN+rVV10", "program": "dft", "energy_above_hull_meV_per_atom": 15, "magnetic_order": "antiferromagnetic"}, "notes_on_the_results": {"notes": ["At Sb1 the calculation gives a contact hyperfine field of zero.", "At Sb2 the calculation gives a contact hyperfine field of size 11.2 to 12.6 T.", "By Löwdin's projections, Sb1's valence shell holds 1.57 s and 4.03 p electrons, of which the p orbital along the axis of Vzz holds 1.34 electrons, and the two across it 1.35 each on average; Sb2's valence shell holds 1.55 s and 3.83 p electrons, of which the p orbital along the axis of Vzz holds 1.08 electrons, and the two across it 1.37 each on average. These counts move charge from anions to cations, so they compare only between sites with like neighbours, and to about 0.03 electron. In our tests such counts followed large changes of a gradient, but not always those of about 10%. In a few test crystals an s electron was worth about −19 mm/s of shift, and a p electron +1.", "The remaining notes are on the crystal's structure and ground state.", "The ground state's band edges weren't searched for again with spin–orbit coupling, so its gap with that may be too wide.", "In r²SCAN+rVV10, a gap as narrow as this crystal's is often half the real one, or less."]}, "run_times": {"this_property": ["r²SCAN+rVV10 single point with electric field gradients (36 atoms, 64 k-points, spin-polarised): 2.2 min on 16 vCPUs (AMD EPYC).", "r²SCAN+rVV10 single point (36 atoms, 64 k-points, spin-polarised): 3.1 min on 16 vCPUs (AMD EPYC).", "Together these used 86 vCPU-minutes."]}}